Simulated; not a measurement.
{"formula": "C7H7MgNO6", "space_group": "C2/c", "property": "electronic permittivity and Born charges", "method": {"name": "HSE06 perturbation theory, with the ions held, on the structure from r²SCAN+rVV10", "program": "dft", "known_error": "In our tests of HSE06 on 19 crystals without moments, the electronic permittivity was typically 2% from the measured one, and at worst 35% too low, but no tested crystal was molecular or hydrogen-bonded."}, "notes": ["The indices and the reflectance, at normal incidence, hold well below the gap and above the vibrations, and the polarisability is by Clausius and Mossotti's relation. A single permittivity is a mean over directions, and the single index and the reflectance follow from the mean electronic permittivity. The principal indices are listed lowest first, and the birefringence is their spread.", "Tensors have x along a and y in the plane of a and b, and a Born tensor is that of the atom at its site's listed position, with a row for each direction of the field. An element's sites are numbered in the structure's order.", "The structure's stability wasn't tested in HSE06.", "The remaining notes are on the crystal's structure and ground state.", "The gap in r²SCAN+rVV10 is typically 20 to 30% too narrow, by our tests."], "values": {"electronic_permittivity": 2.65, "refractive_index": 1.63, "principal_refractive_indices": [1.448, 1.699, 1.721], "birefringence": 0.274, "reflectance_below_the_gap": 0.057, "electronic_polarisability_Å3_per_formula_unit": 17.0, "electronic_permittivity_tensor": [[2.96, 0, -0.02], [0, 2.89, 0], [-0.02, 0, 2.1]], "born_charges_e": [{"site": "N", "mean": -0.71, "tensor": [[-0.78, 0, 0.08], [0, -0.87, 0], [0.02, 0, -0.48]]}, {"site": "H1", "mean": 0.21, "tensor": [[0.21, 0, -0.08], [0, 0.24, 0], [-0.04, 0, 0.18]]}, {"site": "H2", "mean": 0.7, "tensor": [[0.57, 0.29, 0.13], [0.18, 1.03, 0.41], [0.03, 0.35, 0.51]]}, {"site": "H3", "mean": 0.67, "tensor": [[0.53, -0.15, 0.07], [-0.33, 1.03, -0.3], [0.15, -0.27, 0.44]]}, {"site": "H4", "mean": 0.19, "tensor": [[0.11, 0.05, 0.04], [0.04, 0.32, 0.03], [0.04, 0.03, 0.14]]}, {"site": "Mg", "mean": 2.24, "tensor": [[2.62, 0, 0.27], [0, 2.15, 0], [0.06, 0, 1.94]]}, {"site": "C1", "mean": 0.17, "tensor": [[0.38, 0, 0.01], [0, 0.06, 0], [-0.05, 0, 0.06]]}, {"site": "C2", "mean": 0.26, "tensor": [[0.22, 0.11, -0.12], [-0.1, 0.42, 0], [-0.01, -0.02, 0.14]]}, {"site": "C3", "mean": -0.43, "tensor": [[-0.68, 0.12, 0.09], [-0.09, -0.54, -0.01], [0.04, -0.03, -0.07]]}, {"site": "C4", "mean": 1.85, "tensor": [[2.53, 0.22, 0.04], [0.03, 2.56, -0.19], [0.08, -0.39, 0.46]]}, {"site": "O1", "mean": -1.24, "tensor": [[-1.04, -0.05, -0.09], [0.06, -1.58, -0.02], [-0.02, -0.01, -1.09]]}, {"site": "O2", "mean": -1.47, "tensor": [[-2.14, 0.18, -0.17], [0.58, -1.55, 0.27], [-0.21, 0.28, -0.71]]}, {"site": "O3", "mean": -1.48, "tensor": [[-1.31, -0.2, -0.13], [-0.26, -2.47, 0.19], [-0.08, 0.36, -0.67]]}]}, "structure": {"cell": {"a": 9.878, "b": 12.023, "c": 7.066, "beta": 107.09}, "sites": [["N", "4e", 0, 0.1515, 0.25], ["H", "4e", 0, 0.8289, 0.25], ["H", "8f", 0.0757, 0.3992, 0.6255], ["H", "8f", 0.1184, 0.2743, 0.61], ["H", "8f", 0.1974, 0.1419, 0.2089], ["Mg", "4e", 0, 0.3415, 0.25], ["C", "4e", 0, 0.9191, 0.25], ["C", "8f", 0.1111, 0.0937, 0.2314], ["C", "8f", 0.1183, 0.0219, 0.7381], ["C", "8f", 0.2487, 0.4211, 0.2673], ["O", "8f", 0.047, 0.3308, 0.5479], ["O", "8f", 0.139, 0.4788, 0.2522], ["O", "8f", 0.2459, 0.317, 0.2851]], "relaxed_in": "r²SCAN+rVV10", "starting_structure": "a measured one from the Crystallography Open Database"}, "ground_state": {"method": "r²SCAN+rVV10", "program": "dft", "energy_above_hull_meV_per_atom": 145, "magnetic_order": "none"}, "notes_on_the_results": {"notes": ["Light that passes straight through the layers has indices of 1.699 and 1.721, which differ by 0.022."]}, "run_times": {"this_property": ["HSE06 single point (44 atoms, 8 k-points): 18 s on 16 vCPUs (Intel Xeon).", "HSE06 DFPT permittivity and Born charges with their ground state (44 atoms, 8 k-points, further k-points of its own for the field's response): 1.8 min on 16 vCPUs (Intel Xeon).", "Together these used 33 vCPU-minutes."]}}